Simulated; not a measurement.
{"formula": "La3FeBi", "space_group": "R3m", "property": "electric field gradients and quadrupole couplings", "method": {"name": "r²SCAN+rVV10", "program": "dft", "known_error": "In our tests on 74 crystals, 83 quadrupole couplings of various elements lay typically 10% from the measured ones, and within 25% four times in five, though small ones can be far off."}, "notes": ["The gradients are for atoms at rest. Vzz is the tensor's principal value of largest size. A coupling is the size of eQVzz/h, for the isotope's tabulated quadrupole moment Q (Stone, IAEA, INDC(NDS)-0833, 2021, and for Bi arXiv:2503.19488). The gradients are calculated with harder PAW data than usual, which can change the gradients at elements other than Bi by about a tenth.", "Spin–orbit coupling is left out, which can move the gradients at and beside Bi. In our tests it moved some heavy elements' by next to nothing, and Bi's in Bi₂Se₃ by over half.", "The remaining notes are on the crystal's structure and ground state.", "r²SCAN puts the magnetic metals Cr, Fe and Co too low in energy beside many of their compounds, so one that has been made can seem unstable, most of all where that element is among its competing phases."], "caution": "Some of these results are doubtful; see the notes after them.", "values": {"sites": {"La": {"Vzz_1e21_V_per_m2": 18.6, "asymmetry": 0.02, "isotope": "139La", "quadrupole_coupling_size_MHz": 92.5, "highest_NQR_line_MHz": 19.8}, "Fe": {"Vzz_1e21_V_per_m2": -1.01, "asymmetry": 0.0}, "Bi": {"Vzz_1e21_V_per_m2": 2.16, "asymmetry": 0.0, "Vzz_axis": "along c", "isotope": "209Bi", "quadrupole_coupling_size_MHz": 22.1, "highest_NQR_line_MHz": 3.68}}}, "structure": {"cell": {"a": 7.384, "c": 9.131}, "sites": [["La", "9b", 0.1653, 0.8347, 0], ["Fe", "3a", 0, 0, 0.1408], ["Bi", "3a", 0, 0, 0.6626]], "relaxed_in": "r²SCAN+rVV10", "starting_structure": "a calculated one from the Open Quantum Materials Database"}, "ground_state": {"method": "r²SCAN+rVV10", "program": "dft", "energy_above_hull_meV_per_atom": 134, "magnetic_order": "none"}, "notes_on_the_results": {"notes": ["By Löwdin's projections, Bi's p orbital along the axis of Vzz holds 1.27 electrons, and the two across it 1.27 each on average. These counts move charge from anions to cations, so they compare only between sites with like neighbours, and to about 0.03 electron. In our tests an imbalance of under 0.2 electron followed the gradient poorly.", "At La and Fe, a coarser mesh of k-points may change the gradient by up to a quarter, or by 0.04 × 10²¹ V/m² where it is small."]}, "run_times": {"this_property": ["r²SCAN+rVV10 single point with electric field gradients (5 atoms, 2,916 k-points, 800 eV cutoff): 57 s on 16 vCPUs (AMD EPYC).", "r²SCAN+rVV10 single point with electric field gradients (5 atoms, 1,372 k-points, 800 eV cutoff): 2.1 min on 4 vCPUs (AMD EPYC).", "r²SCAN+rVV10 single point (5 atoms, 686 k-points): 44 s on 4 vCPUs (AMD EPYC).", "Together these used 27 vCPU-minutes."]}}